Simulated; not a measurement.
{"series": "A radical breaks one of a surface atom's bonds (the etchant: X; the surface: Si₀.₅Ge₀.₅(100)-(2×1), with one X on each dimer atom; the site: atom 49, (*Ge)(*Si)SiX₂; the bond: to *Si (a back bond); the atom's end groups: X₂; the atom's bonds to the solid: 2; the atom that the radical attacks: the reacting one; the earlier steps: 1 × X₂)", "what_changes": "the halogen X", "about": "These values are gathered from the members' own records, and the series may have further members that aren't given here. A pair of members is compared in the methods that have both. The methods disagree on it if two put it in opposite orders, each by more than any stated margin, and it's otherwise too close to tell if one is within that margin. Signs are counted likewise. A percentage is null where the mean size is within the margin. Agreement between methods doesn't show that they're right.", "quantities": [{"quantity": "the reaction energy, in eV", "methods_and_checks": ["Plane-wave PAW DFT on slabs in the DFT code, with no zero-point terms. A learned potential proposed the structures, r²SCAN+rVV10 converged them, and any other method is a single point on those. For five abstractions of H from silanes and germane by H or Br atoms in the gas, whose measured activation energies are 0.03 to 0.22 eV, r²SCAN+rVV10 and HSE06-D3(BJ) gave no barrier, and CCSD(T) on r²SCAN+rVV10's paths was 67% too low, so all missed our mark. The highest step of one atom's removal didn't predict the measured activation energies of eight whole etches of Si and SiO₂, and missed our mark. Three of those, all by halogens or their atoms, had a stage for which no path to a stable product was found, and the other five were off by 0.8 eV on average (about 80%). RPBE has no dispersion term, so can put a state that dispersion binds, as it does a large adsorbed molecule, far too high. The methods' agreement is therefore also counted without it. A value “on a cluster” is a hybrid's on the slab, corrected to the named method on a cluster that is cut from it, and so isn't independent of that hybrid's."], "members": [{"member": "F", "note": "Its own record lists a doubt.", "r²SCAN+rVV10": -4.03, "CCSD(T) on a cluster": -3.93, "HSE06-D3(BJ)": -3.8, "rev-vdW-DF2": -4.09, "RPBE": -3.65, "ωB97M-V on a cluster": -3.92}, {"member": "Cl", "note": "Its own record lists a doubt. A search for the etchant's first reaction there has a record of its own. Its layer is crowded, and the value includes that strain or its relief.", "r²SCAN+rVV10": -2.56, "HSE06-D3(BJ)": -2.52, "rev-vdW-DF2": -2.37, "RPBE": -1.81}], "agreement": {"margin": 0.03, "all methods but CCSD(T) on a cluster and RPBE and ωB97M-V on a cluster": {"on_each_member's_sign": {"agree": 2, "disagree": 0}, "on_each_pair's_order": {"agree": 1, "disagree": 0}}, "all methods": {"on_each_member's_sign": {"agree": 2, "disagree": 0}, "on_each_pair's_order": {"agree": 1, "disagree": 0}}, "HSE06-D3(BJ) against r²SCAN+rVV10": {"on_each_member's_sign": {"agree": 2, "disagree": 0}, "on_each_pair's_order": {"agree": 1, "disagree": 0}, "mean_difference": 0.135, "mean_absolute_difference_as_percent_of_the_mean_size": 4.1, "mean_absolute_difference_in_changes_between_members_as_percent_of_their_mean_size": 12.9}, "rev-vdW-DF2 against r²SCAN+rVV10": {"on_each_member's_sign": {"agree": 2, "disagree": 0}, "on_each_pair's_order": {"agree": 1, "disagree": 0}, "mean_difference": 0.065, "mean_absolute_difference_as_percent_of_the_mean_size": 3.8, "mean_absolute_difference_in_changes_between_members_as_percent_of_their_mean_size": 17.0}, "RPBE against r²SCAN+rVV10": {"on_each_member's_sign": {"agree": 2, "disagree": 0}, "on_each_pair's_order": {"agree": 1, "disagree": 0}, "mean_difference": 0.565, "mean_absolute_difference_as_percent_of_the_mean_size": 17.1, "mean_absolute_difference_in_changes_between_members_as_percent_of_their_mean_size": 25.2}}}]}